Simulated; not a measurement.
{"material": "amorphous Sn₃₈In₃₆Ga₂₆ oxide", "nominal_atomic_percent": {"Ga": 9.67, "In": 13.38, "O": 62.83, "Sn": 14.13}, "how_its_cells_were_made": "The learned potential PET-MAD-S 1.6 cooled 6 melts of about 100 atoms (starting temperature 3600 to 4000 K) at 79 to 88 K/ps, with its pressure corrected to DFT's, to 45% of their starting temperature, and then to 300 K in a few ps. VASP, in r²SCAN+rVV10 without spin, then relaxed each glass's atoms and volume at 0 K. Springs kept the hot anions from pairing. So fast a quench leaves more disorder than a real glass has, and the composition may really crystallise or unmix.", "cell": "Number 6 of 6. One cell's values scatter about the glass's.", "atoms_in_the_cell": {"Ga": 10, "In": 14, "O": 64, "Sn": 14}, "structure": {"method": "A learned potential's quench, last relaxed in r²SCAN+rVV10 by our DFT code.", "cubic_cell_side_angstrom": 10.899, "positions_angstrom": {"Ga": [[5.9, 4.73, 4.12], [9.19, 6.54, 7.85], [5.08, 10.73, 9.04], [4.19, 5.0, 9.5], [0.4, 0.94, 9.52], [7.02, 10.48, 7.11], [2.3, 9.66, 8.62], [4.21, 7.8, 10.77], [9.62, 1.26, 4.28], [6.31, 7.68, 5.17]], "In": [[1.83, 9.57, 4.75], [8.72, 5.16, 4.73], [5.04, 1.55, 6.07], [7.06, 7.76, 9.67], [0.16, 7.01, 2.21], [3.25, 4.15, 6.07], [6.19, 1.37, 2.55], [8.84, 9.67, 2.33], [3.42, 1.76, 0.18], [7.21, 6.76, 1.94], [5.01, 9.34, 2.32], [3.43, 6.99, 3.93], [6.52, 4.79, 7.27], [0.89, 3.99, 3.15]], "O": [[8.08, 2.07, 3.43], [1.94, 5.6, 2.26], [3.2, 3.75, 10.48], [7.29, 9.05, 5.86], [7.83, 1.72, 9.09], [1.58, 0.39, 8.16], [0.37, 4.03, 10.52], [9.54, 10.33, 4.21], [5.14, 10.64, 7.18], [8.34, 3.89, 6.53], [10.74, 5.26, 4.52], [10.62, 2.18, 8.36], [3.75, 9.8, 9.82], [5.9, 7.57, 3.34], [7.12, 1.34, 6.37], [8.43, 9.11, 0.3], [2.11, 0.6, 5.35], [10.63, 6.72, 0.17], [2.11, 3.07, 4.62], [4.88, 1.57, 9.57], [6.81, 10.29, 2.82], [7.83, 6.2, 0.09], [10.02, 10.57, 9.69], [8.21, 3.39, 0.31], [9.97, 4.49, 1.95], [4.67, 1.34, 4.01], [0.34, 8.87, 6.06], [2.55, 2.81, 2.03], [9.28, 0.69, 1.17], [10.74, 2.14, 3.08], [4.86, 7.42, 9.06], [7.39, 4.83, 3.04], [3.67, 9.05, 3.94], [1.35, 9.01, 10.06], [5.25, 3.03, 1.29], [9.02, 7.55, 2.83], [6.84, 9.97, 9.07], [5.36, 3.67, 5.53], [2.46, 6.13, 5.77], [1.54, 10.76, 2.93], [1.24, 7.63, 3.93], [7.31, 6.59, 7.93], [5.89, 8.24, 0.61], [8.92, 10.66, 7.19], [9.31, 7.09, 5.91], [1.53, 0.83, 0.06], [4.67, 7.34, 5.78], [6.83, 5.89, 5.34], [0.08, 9.08, 1.44], [3.17, 8.37, 1.3], [2.63, 8.69, 7.15], [3.79, 0.22, 1.61], [2.54, 5.98, 8.98], [3.38, 2.29, 7.03], [4.31, 5.16, 3.32], [10.3, 1.84, 5.86], [5.98, 4.25, 9.3], [4.43, 5.15, 7.55], [6.69, 0.96, 0.51], [1.33, 3.88, 7.14], [9.16, 8.11, 8.82], [0.25, 6.46, 7.63], [4.41, 5.92, 0.31], [9.53, 4.99, 8.84]], "Sn": [[0.82, 4.86, 8.78], [9.48, 5.02, 10.85], [1.36, 1.87, 6.74], [0.53, 6.79, 5.7], [10.3, 8.61, 10.37], [9.31, 9.2, 5.9], [3.57, 4.53, 1.48], [8.85, 2.04, 7.31], [3.63, 7.04, 7.46], [9.22, 2.58, 1.82], [6.42, 2.7, 10.41], [8.19, 0.09, 10.37], [1.94, 9.97, 1.08], [2.72, 1.4, 3.5]]}}, "density": {"method": "The volume that VASP's r²SCAN+rVV10 gave after the learned potential's quench.", "known_error": "It was 4% from the measured density (root mean square) in 45 oxide glasses and dense films.", "g_per_cm3": 6.4}, "thermal_conductivity": {"method": "Calculated by the harmonic theory of Allen and Feldman, in r²SCAN+rVV10 without spin, by our plane-wave PAW DFT code. That relaxed the cell's atoms again at its volume, to 0.003 eV/Å, and found its force constants by perturbation theory, at 500 eV and Γ. They were interpolated to 4×4×4 wavevectors, with the long-ranged forces of the Born charges. A mode's diffusivity sums its couplings to the others by the heat flux, and we gave that sum's delta function a Gaussian's standard deviation of 1.1 meV, which is four spacings of the lower half of the modes. The modes have Bose–Einstein statistics, and the structure is frozen at every temperature. Anharmonicity, the long free paths of sound waves, any electrons' heat and a film's interfaces are left out.", "known_error": "It usually reads low, and it failed its check on films. For about 55 bulk oxide glasses at room temperature, it gave a median 0.8 of the measured value, and 0.65 to 1.1 for eight in ten. About a quarter of those were measured as diffusivities, which we multiplied by our own heat capacities. For 19 oxide and nitride films the median was 0.8 too, but that range was 0.5 to 1.6, and it predicted the changes between one laboratory's films no better than assuming none. In–Zn and In–Ga–Zn oxides read 0.45 to 0.75, and no oxide of Hf or Zr could be checked. Other temperatures are nearly unchecked, and the cold values can be much lower still, as Si₃N₄'s was at 100 K.", "at_300_k_w_per_m_k": 0.759, "along_x_y_and_z_at_300_k_w_per_m_k": [0.811, 0.74, 0.727], "by_temperature_w_per_m_k": {"100 K": 0.41, "150 K": 0.548, "200 K": 0.645, "250 K": 0.712, "300 K": 0.759, "400 K": 0.817, "500 K": 0.848, "600 K": 0.867}}, "dielectric_response": {"method": "Perturbation theory in r²SCAN+rVV10 by our DFT code, on a shifted 2×2×2 mesh, with the ions' part from the harmonic modes at Γ. One soft mode can dominate that part in a cell.", "known_error": "These weren't themselves checked against measurements. In 356 oxide cells both constants were a median 2% above those of a method in VASP, whose static constant erred by about 25% against measured oxides. That one was 1.6 to 1.8 times too high for five of nine films with much La or Zr, and only 0.4 to 0.6 of the four highest measured constants, those of Nb₂O₅, SrTa₂O₆, LaLuO₃ and a bismuth borate.", "electronic_dielectric_constant": 4.21, "static_dielectric_constant": 14.8, "mean_born_charges_e": {"Ga": 2.92, "In": 3.33, "O": -2.07, "Sn": 4.05}}, "run_times": ["r²SCAN+rVV10 relaxation, perturbation theory with a field and Allen–Feldman sums in our DFT code (102 atoms): 661 s on 16 vCPUs (AMD EPYC)."]}